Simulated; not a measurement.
{"formula": "Ni3Pd3S8", "space_group": "R-3m", "property": "magnetic moments under pressure", "method": {"name": "r²SCAN, from cells of slightly less and more volume with the shape and atoms relaxed, at 0 K", "program": "dft", "known_error": "In our tests of r²SCAN on three strongly magnetic metals, the net moment's fall with pressure was within 12% of the measured one in two of them, but three times too small in YFe₂, and in 29 crystals whose d ln m/d ln V was 1 or more, another meta-GGA found no magnetic order in half, and typically differed by a factor of two in the rest."}, "caution": "The crystal's structure or ground state is in some doubt; see the notes after the results.", "values": {"log_moment_slope_with_log_volume": 9.64, "hydrostatic_bulk_modulus_GPa": 115}, "structure": {"cell": {"a": 6.842, "c": 17.102}, "sites": [["Ni", "9d", 0.5, 0, 0.5], ["Pd", "3a", 0, 0, 0], ["Pd", "6c", 0, 0, 0.3727], ["S", "6c", 0, 0, 0.2361], ["S", "18h", 0.1519, 0.8481, 0.0918]], "relaxed_in": "r²SCAN", "starting_structure": "a calculated one from the Alexandria database"}, "ground_state": {"method": "r²SCAN", "program": "dft", "energy_above_hull_meV_per_atom": 69, "magnetic_order": "ferromagnetic", "kind_of_order_is_decided_in_this_method": false}, "notes_on_the_results": {"notes": ["With 2% less and more volume (steps of 0.02 in ln V), and the shape and atoms relaxed, in the same magnetic order, the pressure changes by +2.42 and −2.18 GPa, which is a bulk modulus of 115 GPa. Each 1% of volume changes a by 0.35% and c by 0.29%.", "The integral of the spin density's size, which is 0.09 μB per atom, changes by −20.13% when squeezed and by +18.43% when stretched, so d ln m/d ln V is 9.64. The net moment changes by −0.075 and +0.038 μB per formula unit.", "The remaining notes are on the crystal's structure and ground state.", "The magnetic order is undecided, since the lowest states are too close to rank with confidence. DFT often gives a metal weak moments that the real one lacks, so this one's may not be real."]}, "run_times": {"this_property": ["r²SCAN relaxation in a fixed cell, 5 runs (14 atoms, 432 k-points, spin-polarised): from 25 s (1 step) to 48 s (4 steps) on 16 vCPUs (Intel Xeon), summing to 2.9 min."]}}